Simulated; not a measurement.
{"formula": "Rb4NaMg3F12", "space_group": "Im-3m", "property": "optical response and colour of a metal", "method": {"name": "r²SCAN", "program": "dft", "known_error": "In our tests on 21 metals, its reflectance near 633 nm missed the measured one by 4 percentage points in the median, but by 19 to 28 in copper, TiN and AuAl₂, and in an earlier test by 38 in VN."}, "notes": ["The spectrum is that of independent particles, without local fields or spin–orbit coupling. The free electrons' damping isn't calculated, but taken as 0.1 eV. The transitions between bands are smeared by 0.1 eV, and their lifetimes, which would smooth peaks and dips, are left out.", "A reflectance is a flat surface's at normal incidence, and the colour is that of its mirror reflection in daylight. They and ε are means over polarisations. The film is free-standing and has that mean ε, and the sunlight is AM1.5G. The sphere is far smaller than the wavelength, and a value for a range is a mean over photon energy.", "These are the figures of the magnetic order that is given, and can change much with that order. The plasma energy and colour can be far off if the moments are false.", "The lowest plasmon is taken as the first energy at which ε₁ rises through zero with an ε₂ under 2, or under 5 if that zero is sharp. The strongest peak of energy loss can lie far higher.", "The remaining notes are on the crystal's structure and ground state.", "Without a U, r²SCAN can turn an insulating oxide or halide with moments into a metal.", "r²SCAN can give a metal moments that are too large, or that the real one lacks, and can choose the wrong order."], "caution": "The crystal's structure or ground state is in some doubt; see the notes after the results.", "structure": {"cell": {"a": 8.288}, "sites": [["Rb", "8c", 0.25, 0.25, 0.25], ["Na", "2a", 0, 0, 0], ["Mg", "6b", 0, 0.5, 0.5], ["F", "12d", 0.25, 0, 0.5], ["F", "12e", 0.2686, 0, 0]], "relaxed_in": "r²SCAN", "starting_structure": "a calculated one from the Alexandria database"}, "values": {"unscreened_plasma_energy_of_free_electrons_eV": 0.87, "lowest_plasmon_eV": 0.7, "interband_onset_eV": null, "width_of_clear_window_above_plasmon_eV": 10.5, "reflectance_percent": {"450 nm": 3, "550 nm": 2, "633 nm": 2, "650 nm": 2}, "permittivity_at_633_nm": {"ε1": 1.8, "ε2": 0.04}, "interband_ε2": {"0.5 eV": 0.64, "0.75 eV": 0.44, "1 eV": 0.34, "1.25 eV": 0.14, "1.5 eV": 0.04, "2 eV": 0.02, "3 eV": 0.0, "5 eV": 0.0}, "colour_CIELAB": {"L*": 17, "a*": -1, "b*": -3, "C*": 4}, "sunlight_absorbed_by_an_opaque_piece_percent": 95, "daylight_through_a_10_nm_film_percent": 100, "absorption_of_a_small_sphere_in_water_um2_per_um3": {"400 to 700 nm": 0.14, "700 to 1350 nm": 1.0}, "mean_interband_ε2_from_800_to_2500_nm": 0.29}, "ground_state": {"method": "r²SCAN", "program": "dft", "energy_above_hull_meV_per_atom": 25, "magnetic_order": "ferromagnetic", "kind_of_order_is_decided_in_this_method": false}, "notes_on_the_results": {"notes": ["With the transitions between bands, the lowest plasmon lies at 0.70 eV, where the mean ε₁ rises through zero and ε₂, with the free electrons' part, is 0.55.", "The mean ε₂ of the transitions between bands is already over 1 at 0.3 eV, the lowest energy that is looked at, so no onset is given. But it falls under 1 higher up. Counting only energies below 5 eV, it stays there longest from 0.42 eV, and that stretch ends at 11.20 eV. It stays under 1 from the plasmon up to 11.20 eV, which is a clear window of 10.50 eV.", "Between 0.5 and 5 eV, a small sphere of it in water absorbs with its most prominent peak at 0.88 eV, where its cross-section for each volume is 3.8 μm² per μm³ and ε is 0.58 + 0.71i. The sphere's plasmon needs ε₁ near −3.5 and a small ε₂.", "The remaining notes are on the crystal's structure and ground state.", "The magnetic order is undecided, since the lowest states are too close to rank with confidence.", "The ground state's Fermi level lies less than 0.1 eV below a gap of about 8.2 eV, with 1 hole between them for every 20 atoms. A functional without exact exchange, or a high symmetry, can spread out a carrier that the real crystal traps."]}, "run_times": {"this_property": ["r²SCAN single point with independent-particle optics (20 atoms, 7×7×7 k-mesh, 168 bands, k·p interpolation between the k-points, spin-polarised): 66 s on 16 vCPUs (Intel Xeon)."]}}